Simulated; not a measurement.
{"formula": "PtAsP", "space_group": "P2_13", "property": "infrared spectrum", "method": {"name": "r²SCAN, from the harmonic vibrations at Γ and the Born charges", "program": "dft", "known_error": "In our tests of r²SCAN on 200 measured infrared and Raman lines of 41 crystals, half of the frequencies were within 1.6% and nine in ten within 7%, soft ones worst, but no intensity was compared with a measurement."}, "notes": ["By symmetry, the optical modes are 3A + 3E, seen in Raman spectra alone; and 8T, seen in both Raman and infrared spectra.", "Only a few kinds of bond are examined in naming a mode's motion, so it may also stretch others.", "The lines are at their harmonic, transverse frequencies. Stability away from Γ wasn't calculated. Intensities are areas, averaged over directions and for a mole of the formula as it's written. A relative one has the largest as 100, and is null where symmetry forbids the line. Only the main shares of the kinetic energy are given.", "The values leave out spin–orbit coupling."], "caution": "Some of these results are doubtful; see the notes after them.", "structure": {"cell": {"a": 5.866}, "sites": [["Pt", "4a", 0.2591, 0.2591, 0.2591], ["As", "4a", 0.636, 0.636, 0.636], ["P", "4a", 0.8628, 0.8628, 0.8628]], "relaxed_in": "r²SCAN", "starting_structure": "a calculated one from the Materials Project"}, "values": {"infrared_active_lines": 8, "strongest_line_cm-1": 213, "its_intensity_km_per_mol": 165, "total_intensity_km_per_mol": 635, "highest_polar_longitudinal_frequency_cm-1": 417, "lines": [{"frequency_cm-1": 118, "symmetry": "A", "relative_intensity": null, "raman_active": true, "kinetic_energy": "Pt 75%, As 19%"}, {"frequency_cm-1": 123, "symmetry": "T", "relative_intensity": 7, "raman_active": true, "kinetic_energy": "Pt 78%, As 17%"}, {"frequency_cm-1": 130, "symmetry": "E", "relative_intensity": null, "raman_active": true, "kinetic_energy": "Pt 81%, As 15%"}, {"frequency_cm-1": 160, "symmetry": "T", "relative_intensity": 6, "raman_active": true, "kinetic_energy": "Pt 98%"}, {"frequency_cm-1": 201, "symmetry": "A", "relative_intensity": null, "raman_active": true, "kinetic_energy": "As 65%, Pt 25%"}, {"frequency_cm-1": 213, "symmetry": "T", "relative_intensity": 100, "raman_active": true, "kinetic_energy": "As 71%, Pt 19%"}, {"frequency_cm-1": 232, "symmetry": "E", "relative_intensity": null, "raman_active": true, "kinetic_energy": "As 84%"}, {"frequency_cm-1": 240, "symmetry": "T", "relative_intensity": 52, "raman_active": true, "kinetic_energy": "As 85%"}, {"frequency_cm-1": 251, "symmetry": "T", "relative_intensity": 63, "raman_active": true, "kinetic_energy": "As 80%, Pt 19%"}, {"frequency_cm-1": 346, "symmetry": "E", "relative_intensity": null, "raman_active": true, "kinetic_energy": "P 94%", "motion": "stretches Pt–P"}, {"frequency_cm-1": 355, "symmetry": "T", "relative_intensity": 93, "raman_active": true, "kinetic_energy": "P 92%", "motion": "stretches Pt–P"}, {"frequency_cm-1": 386, "symmetry": "T", "relative_intensity": 32, "raman_active": true, "kinetic_energy": "P 95%", "motion": "stretches Pt–P"}, {"frequency_cm-1": 393, "symmetry": "A", "relative_intensity": null, "raman_active": true, "kinetic_energy": "P 84%, As 16%", "motion": "stretches As–P"}, {"frequency_cm-1": 416, "symmetry": "T", "relative_intensity": 33, "raman_active": true, "kinetic_energy": "P 84%, As 16%", "motion": "stretches As–P"}]}, "ground_state": {"method": "r²SCAN", "program": "dft", "energy_above_hull_meV_per_atom": 17, "magnetic_order": "none"}, "notes_on_the_results": {"notes": ["The second strongest line, at 355 cm⁻¹, is 93% as strong as the strongest, so a small error could make them change places.", "The Born charges, as means over directions and each element's atoms, are −3.56 for Pt, 1.85 for As and 1.71 for P. A line's dipole needn't follow from the mean Born charges, since their principal values run from −4.75 to −2.96 for Pt, from 1.61 to 2.34 for As and from 1.40 to 2.32 for P. A flat surface's strongest phonon polariton, at which the permittivity is −1, lies at 256 cm⁻¹, and most of its motion is that of lines of higher frequency than the one at 213 cm⁻¹.", "The remaining notes are on the crystal's structure and ground state.", "At its size, the gap in r²SCAN is typically 20 to 40% too narrow, by our tests, and can be under half the real one."]}, "run_times": {"this_property": ["r²SCAN DFPT Γ-point phonons, permittivity and Born charges with their ground state (12 atoms, 108 k-points, further k-points of its own for the field's response): 2.8 min on 4 vCPUs (Intel Xeon 6975P-C)."]}}